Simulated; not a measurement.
{"property": "capture of carriers at a defect's level", "host": "α-Al₂O₃", "formula": "Al2O3", "space_group": "R-3c", "defect": "Si on a site of Al next to Zn on a site of Al", "symbol": "Si_Al–Zn_Al", "level": "(-1/-2)", "method": "Every value is calculated by DFT, and not measured, in our plane-wave PAW DFT code. Each is under its method's name: the screened hybrid HSE06; DD-r²SCAN, which is r²SCAN with a share of 1/ε∞ = 0.322 of unscreened exact exchange; the middle-range hybrid HISS; or plain r²SCAN, whose gap is too narrow. The cell has 190 sites, on r²SCAN's lattice, with one mean-value k-point and smooth cutoffs centred on 510 eV (HSE06 and HISS) and 540 eV (DD-r²SCAN and r²SCAN). Each charge's start came from a search of many sites, shapes and spins in r²SCAN and HSE06, on an earlier build. HSE06 relaxed those starts. To find two states that a downhill path joins, one charge's structure is then given the other charge and relaxed. Each method relaxed both states at those spins, and followed each along the line through the minima, with closed shells kept unpolarised. Lower electronic states were searched for at both minima's structures, and not at the other points. The points take a looser SCF tolerance than the default, which moved a test's energy by under 0.2 meV. Where the carrier leaves its orbital on the defect, the difference of the two curves is extended as a straight line. Levels have Kumagai and Oba's correction (Phys. Rev. B 89, 195205), and count from that method's own band edges. The ions beyond the cell are added, as a second vibration that a point charge displaces, to the relaxation energies, Huang–Rhys factors, light, barriers and cross-sections. Cross-sections follow Alkauskas, Yan and Van de Walle (Phys. Rev. B 90, 075202), on each method's anharmonic curves. All take HSE06's electron–phonon coupling with the bands within 26 meV of the edge, uncorrected for the cell's charge, and a point charge's Sommerfeld factor at HSE06's harmonic mean mass. That analysis is by our own code. There is no spin–orbit coupling, dispersion term, vibrational entropy or narrowing of the gap by vibrations.", "lab_check": {"result": "This kind missed most of the marks that were set before it was compared with measurements. Only its levels passed. The figures are HSE06's, mostly for Si, Ge and GaN, and no gate oxide or silicon nitride was checked.", "levels": "Passed in HSE06 and DD-r²SCAN, and missed in the other two. 55 of 57 were found, and missed by 0.13 eV on average (10% of the gap), and by up to 0.67. DD-r²SCAN's missed by 0.13, HISS's by 0.18 and r²SCAN's by 0.28. Differences within a host missed by 0.14 eV, which is 90% of their mean size, though those over 0.2 eV had the right sign in 93% of pairs. The only three in oxides (Ga₂O₃ and ZnO) were all about 0.4 eV too shallow (34 to 71% of their depth). HSE06's gaps of GaN and AlN are 8% too narrow, and the other hybrids' 5 to 16% too wide. Oxides' gaps may be further off.", "relaxation_energies": "Missed. 20 were too large by 0.17 eV on average (53% of the measured mean), as an offset and not a factor, and the other hybrids' were larger still. In GaN about 0.07 eV of that comes from how the measured ones are defined. Changes within a host were good to 28%, and those over 0.1 eV had the right sign in 96% of pairs. Ten phonon energies were 37% too low, largely as they leave out the ions beyond the cell.", "light": "Missed. All 16 energies were too low, by 0.45 eV on average (17%; DD-r²SCAN's missed by 12% and HISS's by 11%) and by up to 1.3 in ZnO, though changes over 0.2 eV within a host all had the right sign. Ten widths in GaN were within 11% on average, but their order was unreliable.", "cross_sections": "Missed badly. 30 of 44 got a value. The 16 that release under three times their relaxation energy were off by a median factor of 10, and by up to 10⁵. The other 14 were off by a median factor of about 6,000, and by up to 10¹⁰ or more, nearly all too low, as were all 7 at attractive centres.", "barriers": "Missed. The cross-sections' own had a value for only 11, which missed by 0.02 eV on average, or as much as their size. Of the 16 classical barriers on the curves, 8 were under 0.1 eV, and the rest were 0.12 to 2.3 eV. So a high barrier or a small cross-section here doesn't show that the real capture is slow."}, "known_error": "A random sample, of 69 levels of 25 defects, was repeated in HSE06 in a cell about twice as large, at one k-point. In gaps over 2 eV the levels moved by 0.3% of the gap on average, the relaxation energies by 1.5% of their mean and the barriers by 5% of theirs. In narrower gaps those were 1.3%, 7% and 27%, the last mostly in a few cases. Cross-sections typically moved under twofold, but at worst by over 10⁵ (in Ge). By the later, fuller set of those repeats, about one in nine distances between the minima, and one in seven Huang–Rhys factors, moved by 10% or more. Searching 26 crossings in all coordinates changed their barriers by about 20% of their mean, and lowered 5 by over 0.1 eV. In a small cell, VASP's HSE06 repeated 172 sums of the two relaxation energies to 0.3% of their mean in the wider gaps, and to 0.5% in the narrower. In one more it ended in another electronic state, and was 55% higher. A barrier that rests on an extended curve is rough. Searching 61 defects again, with three times the random moves, found a lower state at 7 of their 183 stable charges (4%).", "definitions": "Q is the mass-weighted distance along the straight line from the higher charge's minimum (x = 0) to the lower's (x = 1). A charge's relaxation energy is its energy at the other's structure above its own minimum. Its phonon energy is from the cell's curvature along Q about that minimum, and its Huang–Rhys factor counts the phonons in its relaxation. A barrier on the curves is the least classical energy at which the two states meet, with the carrier at its band's edge. Tunnelling or a crossing off the line can make a real activation energy far lower, and a repulsive centre's field adds to it. Marcus's is (released − λ)²/4λ, for the mean relaxation energy λ, where the two are within twofold. A capture is inverted if it releases more than the final charge's relaxation energy. Light's energies are vertical ones, between the level and that band's edge. They're given where they lie in the gap and both charges keep the carrier on the defect, and don't show that it glows. A width is at half height, for a Gaussian. It takes one vibration along the line for all those in the cell, and so is narrower than they would give wherever soft and stiff ones both take part. A cross-section is for direct capture by many phonons alone, into one final structure, and is the coefficient over √(3kT/m), with the density-of-states mass. It leaves out capture through excited or hydrogen-like states, other vibrations, Auger capture and light, so a real one can be far larger. The carrier is taken to be in its band, though many oxides trap holes by themselves. A host's atom between the sites, with an empty site beside it, has sometimes just swung aside by about 1 Å, with its bonds whole. A small v is a vacancy.", "notes_with_values_in_HSE06_unless_they_name_another_method": ["Some of these results are doubtful; see the notes after them."], "band_gap_eV": {"HSE06": 8.11, "DD-r²SCAN": 10.15, "HISS": 9.45, "r²SCAN": 7.15}, "level_above_valence_band_eV": {"HSE06": 7.3, "DD-r²SCAN": 8.54, "HISS": 8.06, "r²SCAN": 6.66}, "distance_between_the_minima_u½Å": {"HSE06": 1.77, "DD-r²SCAN": 2.08, "HISS": 2.11, "r²SCAN": 1.82}, "longest_move_of_an_atom_Å": {"HSE06": 0.22, "DD-r²SCAN": 0.23, "HISS": 0.24, "r²SCAN": 0.22}, "part_of_each_relaxation_energy_from_ions_beyond_the_cell_eV": 0.39, "states": [{"charge": -1, "net_spin_μB": 1, "structure_in_HSE06": "One Si lies on a 6-fold site of Al, with 3 O at 1.68 to 1.74 Å. One Zn lies on a 6-fold site of Al, with 6 O at 1.92 to 2.20 Å. Those two atoms are 3.48 Å apart.", "relaxation_energy_eV": {"HSE06": 1.87, "DD-r²SCAN": 2.16, "HISS": 2.2, "r²SCAN": 1.86}, "phonon_energy_meV": {"HSE06": 64, "DD-r²SCAN": 60, "HISS": 60, "r²SCAN": 62}, "Huang_Rhys_factor": {"HSE06": 27.0, "DD-r²SCAN": 33.0, "HISS": 34.0, "r²SCAN": 27.0}}, {"charge": -2, "net_spin_μB": 0, "structure_in_HSE06": "One Si lies on a 6-fold site of Al, with 3 O at 1.74 to 1.85 Å. One Zn lies on a 6-fold site of Al, with 6 O at 1.93 to 2.21 Å. Those two atoms are 3.48 Å apart.", "relaxation_is_a_rough_one_from_an_extended_curve_in": "r²SCAN", "relaxation_energy_eV": {"HSE06": 1.6, "DD-r²SCAN": 1.86, "HISS": 1.92, "r²SCAN": 1.52}, "phonon_energy_meV": {"HSE06": 61, "DD-r²SCAN": 56, "HISS": 56, "r²SCAN": 59}, "Huang_Rhys_factor": {"HSE06": 23.0, "DD-r²SCAN": 30.0, "HISS": 31.0, "r²SCAN": 23.0}}], "electron_capture": {"reaction": "Si_Al–Zn_Al(-1) + e⁻ → Si_Al–Zn_Al(-2)", "centre": "repulsive", "energy_released_eV": {"HSE06": 0.82, "DD-r²SCAN": 1.61, "HISS": 1.38, "r²SCAN": 0.49}, "barrier_on_the_curves_eV": {"DD-r²SCAN": 0.01, "HISS": 0.05}, "Marcus's_barrier_eV": {"HSE06": 0.12, "DD-r²SCAN": 0.02, "HISS": 0.06, "r²SCAN": 0.21}, "absorbed_light_that_frees_the_carrier_eV": {"HSE06": 2.68, "DD-r²SCAN": 3.76, "HISS": 3.58, "r²SCAN": 2.35}, "direct_multiphonon_cross_section_at_300_K_cm²": {"HSE06": 4.5e-17, "DD-r²SCAN": 1.8e-15, "HISS": 6.1e-16, "r²SCAN": 2.3e-18}, "its_range_among_the_hybrids_in_decades": 1.6, "in_HSE06": {"coupling_eV_per_u½Å": 0.23, "coupling_taken_at": "Si_Al–Zn_Al(-2)", "Sommerfeld_factor_at_300_K": 0.011, "coefficient_at_300_K_cm³_per_s": 8.5e-10, "cross_section_cm²": {"150 K": 7.7e-18, "450 K": 1.4e-16}, "its_activation_energy_near_300_K_eV": 0.07}}, "hole_capture": {"reaction": "Si_Al–Zn_Al(-2) + h⁺ → Si_Al–Zn_Al(-1)", "centre": "attractive", "energy_released_eV": {"HSE06": 7.3, "DD-r²SCAN": 8.54, "HISS": 8.06, "r²SCAN": 6.66}, "barrier_on_the_curves_eV": {"HSE06": "over 2.5", "DD-r²SCAN": "over 2.5", "HISS": "over 2.5", "r²SCAN": "over 2.5"}, "Marcus's_barrier_eV": {"HSE06": "over 2.5", "DD-r²SCAN": "over 2.5", "HISS": "over 2.5", "r²SCAN": "over 2.5"}, "emitted_light_eV": {"HSE06": 5.43, "DD-r²SCAN": 6.39, "HISS": 5.86, "r²SCAN": 4.8}, "its_width_at_0_K_eV": {"HSE06": 0.85, "DD-r²SCAN": 0.89, "HISS": 0.9, "r²SCAN": 0.85}, "doubts_on_the_cross_section": "In HSE06 the capture releases over three times its relaxation energy, where one vibration gives far too little, and other routes usually take over. An attractive centre often captures much faster through its hydrogen-like states.", "direct_multiphonon_cross_section_at_300_K_cm²": {"HSE06": "under 1e-24", "DD-r²SCAN": "under 1e-24", "HISS": "under 1e-24", "r²SCAN": "under 1e-24"}, "in_HSE06": {"coupling_eV_per_u½Å": 0.038, "coupling_taken_at": "Si_Al–Zn_Al(-1)", "Sommerfeld_factor_at_300_K": 31.0}}, "agreement_between_methods": {"the_level_lies": {"in the gap's upper half": "HSE06, DD-r²SCAN, HISS and r²SCAN"}, "the_lower_barrier_on_the_curves_is": {"the electron's": "HSE06, DD-r²SCAN, HISS and r²SCAN"}, "the_electron's_capture_is": {"not inverted": "HSE06, DD-r²SCAN, HISS and r²SCAN"}, "the_hole's_capture_is": {"inverted": "HSE06, DD-r²SCAN, HISS and r²SCAN"}, "range_of_λ_among_the_hybrids_as_percent_of_its_mean": 17}, "atoms_in_HSE06": {"orbital_that_takes_the_carrier": "By Löwdin's projections at x = 0.5 and one k-point, which can make like atoms differ, it has 51% on Si1 (mostly s), 7% on O11 (mostly p), 6% on O9 (mostly p), 6% on O10 (mostly p) and 5% on O3 (mostly p), and 2% on the half of the atoms that is furthest from the defect.", "bonds_and_near_distances_that_change_most_Å_from_-1_to_-2": ["O3–Si1 1.742 → 1.848", "O3–Al3 1.973 → 1.879", "Al1–O12 1.928 → 2.020", "O2–Al2 1.973 → 1.886", "O2–Si1 1.737 → 1.823", "Al1–O13 1.928 → 2.013"], "columns": "atom | place at x = 0, in Å from the defect's middle | move to x = 1, in Å | moments at x = 0 and 1, in μB | Bader charges likewise", "nearest_atoms": ["Si1 | -1.20 0.69 -1.05 | -0.01 0.02 0.00 | 0.43 0.00 | 2.49 1.80", "Zn1 | 1.20 -0.69 1.05 | -0.01 0.00 -0.01 | 0.00 0.00 | 1.38 1.38", "O1 | -0.38 -0.66 -0.48 | 0.02 -0.02 0.03 | 0.04 0.00 | -1.69 -1.70", "O2 | -2.81 0.60 -0.40 | -0.07 -0.04 0.07 | 0.06 0.00 | -1.74 -1.75", "O3 | -0.48 2.14 -0.40 | 0.04 0.08 0.08 | 0.06 0.00 | -1.74 -1.75", "O4 | 3.00 -0.80 1.73 | -0.01 0.00 0.00 | 0.00 0.00 | -1.64 -1.64", "O5 | 0.16 -2.17 1.74 | 0.00 -0.01 0.01 | 0.00 0.00 | -1.64 -1.65", "O6 | 0.40 0.94 1.75 | 0.01 0.00 0.02 | 0.00 0.00 | -1.64 -1.64", "O7 | 1.94 -1.96 -0.55 | 0.01 0.00 -0.01 | 0.00 0.00 | -1.68 -1.68", "O8 | 1.92 0.65 -0.55 | 0.00 0.01 0.00 | 0.00 0.00 | -1.68 -1.68", "O9 | 0.37 0.65 -2.75 | 0.11 -0.06 -0.12 | 0.09 0.00 | -1.69 -1.71", "O10 | -2.02 -0.65 -2.76 | -0.07 -0.07 -0.09 | 0.08 0.00 | -1.69 -1.71", "O11 | -1.96 2.11 -2.79 | -0.01 0.14 -0.17 | 0.10 0.00 | -1.69 -1.72", "Al1 | -1.20 0.70 -3.84 | 0.00 0.01 0.12 | 0.03 0.00 | 2.59 2.59", "Al2 | -3.58 -0.69 0.88 | -0.01 0.01 0.01 | 0.01 0.00 | 2.59 2.58", "Al3 | -1.19 3.46 0.88 | 0.02 0.00 0.01 | 0.01 0.00 | 2.59 2.58", "O12 | -0.48 -0.80 -4.82 | -0.01 -0.02 -0.01 | 0.00 0.00 | -1.72 -1.72", "O13 | -2.85 0.82 -4.82 | -0.02 0.01 -0.01 | 0.00 0.00 | -1.72 -1.72"]}, "curves_in_HSE06": {"columns": "x | Q in u½Å | the cell's energy in eV above its own minimum, of Si_Al–Zn_Al(-1) | of Si_Al–Zn_Al(-2). Brackets mark a point that the curve leaves out, as one charge's electrons are changing their state there or before it, and a dash one that wasn't obtained.", "points": ["-2.23 | -3.95 | 4.532 | –", "-1.01 | -1.80 | 1.181 | (2.692)", "-0.63 | -1.12 | 0.578 | (2.256)", "-0.30 | -0.54 | 0.141 | (1.761)", "0.00 | 0.00 | 0.000 | 1.202", "0.25 | 0.44 | 0.095 | 0.734", "0.50 | 0.89 | 0.377 | 0.342", "0.75 | 1.33 | 0.839 | 0.088", "1.00 | 1.77 | 1.471 | 0.000", "1.32 | 2.33 | 2.504 | 0.144", "1.65 | 2.92 | 3.828 | 0.601", "1.99 | 3.52 | 5.439 | 1.399", "2.35 | 4.16 | 7.374 | 2.597"]}, "host_crystal": {"primitive_cell_Å": ["-4.7596 0.0000 0.0000", "2.3798 -4.1219 0.0000", "-2.3798 1.3740 4.3321"], "supercell_matrix": [[-2, -3, -1], [0, 2, -1], [3, 0, -1]], "nearest_image_Å": 12.7, "means_over_directions_in_r²SCAN": {"optical_permittivity": 3.1, "static_permittivity": 10.1, "mean_longitudinal_optical_phonon_meV": 108}, "masses_of_one_band_and_valley_in_HSE06": {"electron": {"density_of_states": 0.38, "harmonic_mean": 0.38}, "hole": {"density_of_states": 2.1, "harmonic_mean": 0.9}}}, "notes_on_the_results": {"notes_with_values_in_HSE06_unless_they_name_another_method": ["Si_Al–Zn_Al(-1) is never the lowest charge (a negative U), by at least 0.76 eV: 0 and -2 are equal at 7.36 eV from the valence band's edge.", "This Si_Al–Zn_Al(-2) lies 0.70 eV above the lowest that was found at that charge, and so is metastable. The level between the two charges' lowest states is at 6.60 eV from the valence band's edge.", "In the search for starts this pair at -2 lay above its separated parts at every Fermi level, so there it isn't bound, and would last only while they can't move."]}, "run_times": ["HSE06 relaxation and search for lower electronic states in our DFT code, 4 runs (190 atoms): 20 to 27 s each on one H100.", "HSE06 in our DFT code: both charges' relaxations, the points of both curves, and the searches for lower electronic states (190 atoms): 180 s on one H100.", "HSE06 relaxation of the perfect supercell, and band edges in the primitive cell, in our DFT code (190 atoms): 22 s on one H200.", "HSE06 electron–phonon couplings with the band edges in our DFT code (190 atoms): 103 s on one H100.", "DD-r²SCAN in our DFT code: both charges' relaxations, the points of both curves, and the searches for lower electronic states (190 atoms): 199 s on one H100.", "DD-r²SCAN relaxation of the perfect supercell, and band edges in the primitive cell, in our DFT code (190 atoms): 14 s on one H200.", "HISS in our DFT code: both charges' relaxations, the points of both curves, and the searches for lower electronic states (190 atoms): 194 s on one H100.", "HISS relaxation of the perfect supercell, and band edges in the primitive cell, in our DFT code (190 atoms): 28 s on one H200.", "r²SCAN in our DFT code: both charges' relaxations, the points of both curves, and the searches for lower electronic states (190 atoms): 652 s on 32 vCPUs (Intel Xeon 6975P-C).", "r²SCAN relaxation of the perfect supercell, and band edges in the primitive cell, in our DFT code (190 atoms): 12 s on 32 vCPUs (AMD EPYC)."]}